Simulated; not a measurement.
{"formula": "Hf2NbIn", "space_group": "P4/mmm", "property": "orbital make-up of the electronic states", "method": {"name": "r²SCAN, with Löwdin's projections of the states", "program": "our DFT code", "known_error": "In our tests on 61 crystals, our DFT code and VASP agreed within 0.05 eV on a centre and 1 point on a share nine times in ten, but another choice of orbitals often changes a share by 10 to 60% of itself, and typically moves a centre by 0.1 eV, or by 0.3 for an early metal's d and 0.7 for a metal's p."}, "notes": ["Our DFT code projects the states on free atoms' orbitals, made orthogonal by Löwdin's method, and our own script averages over energy, so counts and shares are approximate.", "A shell's centre is the mean energy of the middle 80% of its filled states, over all its element's atoms, and its marks are the means around their 10% and 90% points. Its count includes its share of the bonds, so a formally empty shell has one too.", "Energies are from the Fermi level, and states are counted down to −17 eV. A shell may have gaps between its marks, so its centre is a mean and needn't be a level. Weight in a distant band can pull a mark far out, and the centre too.", "Densities of states are of both spins, and are converged to about 5%, except beside narrow peaks and in dips. Those at the Fermi level are averaged over about 0.1 eV, so beside a steep edge they take in its tail.", "The rest of the states lies in shells that aren't named, such as most elements' outer s, or in no orbital, as between the atoms. Most metals' empty p shells aren't projected on, so their neighbours' counts and shares take in part of that weight.", "These states are calculated without spin–orbit coupling, which would split Hf 5d and In 5p."], "values": {"filled_shells": {"Hf 5d": {"electrons_per_atom": 3.0, "centre_eV": -1.5, "lower_mark_eV": -4.0, "upper_mark_eV": -0.3}, "Nb 4d": {"electrons_per_atom": 4.4, "centre_eV": -1.26, "lower_mark_eV": -2.9, "upper_mark_eV": -0.3}, "In 5s": {"electrons_per_atom": 1.1, "centre_eV": -6.03, "lower_mark_eV": -8.0, "upper_mark_eV": -2.9}, "In 5p": {"electrons_per_atom": 2.4, "centre_eV": -2.48, "lower_mark_eV": -5.9, "upper_mark_eV": -0.4}}, "states_at_the_fermi_level_per_eV_per_atom": 0.83, "mean_states_per_eV_per_atom_in_ranges_from_the_fermi_level": {"−1.5 to 0 eV": 1.2, "−0.3 to 0 eV": 1.11, "0 to 0.3 eV": 0.69, "0 to 1.5 eV": 0.53}, "shares_at_the_fermi_level_percent": {"Hf 5d": 46, "Nb 4d": 34, "In 5p": 12, "the rest": 7}, "states_at_the_fermi_level_per_eV_per_atom_of_its_element": {"Hf 5d": 0.77, "Nb 4d": 1.12, "In 5s": 0.015, "In 5p": 0.41}}, "structure": {"cell": {"a": 3.517, "c": 6.753}, "sites": [["Hf", "2g", 0, 0, 0.231], ["Nb", "1c", 0.5, 0.5, 0], ["In", "1d", 0.5, 0.5, 0.5]], "relaxed_in": "r²SCAN", "starting_structure": "a calculated one from the Open Quantum Materials Database"}, "ground_state": {"method": "r²SCAN", "program": "our DFT code", "energy_above_hull_meV_per_atom": 0, "magnetic_order": "none"}, "notes_on_the_results": {"notes": ["Within 1.5 eV of the Fermi level the density of states, per eV and atom and averaged over about 0.1 eV, is highest (1.76) at −0.65 eV. It stays above half of that from −1.08 to −0.03 eV. Within 1.5 eV of the Fermi level it is lowest (0.41) at +1.05 eV."]}, "run_times": {"this_property": ["Our DFT code, r²SCAN single point with density of states (4 atoms, 600 k-points, 3,610-point k-mesh for the density of states): 32 s on 4 vCPUs (AMD EPYC)."]}}